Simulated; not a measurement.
{"formula": "AgNiF3", "space_group": "Cmcm", "property": "band gap", "method": {"name": "HSE06, without phonons or spin–orbit coupling", "program": "dft", "known_error": "In our tests on 44 magnetic insulators of 3d metals, HSE06 missed the measured gap, mostly an edge of absorption, by 0.7 eV on average, and was usually too wide."}, "notes": ["Excitations within a partly filled d shell can absorb light far below this gap.", "Coordinates of k are in the reciprocal axes of the conventional cell.", "The remaining notes are on the crystal's structure and ground state.", "r²SCAN+U can choose the wrong magnetic order, or give one to a crystal that really has none."], "caution": "The crystal's structure or ground state is in some doubt; see the notes after the results.", "structure": {"cell": {"a": 3.009, "b": 10.575, "c": 7.586}, "sites": [["Ag", "4c", 0, 0.2548, 0.25], ["Ni", "4a", 0, 0, 0], ["F", "4c", 0, 0.9455, 0.25], ["F", "8f", 0, 0.3755, 0.5436]], "relaxed_in": "r²SCAN+U (U = 2.4 eV on Ni)", "starting_structure": "a calculated one from the Materials Project"}, "values": {"band_gap_eV": 3.72, "gap_type": "indirect", "valence_top_at": "zone-boundary point k = (0.5, 0.5, 0)", "conduction_bottom_at": "Γ", "least_direct_gap_eV": 3.97, "least_direct_gap_at": "Γ", "sizes_of_the_largest_moments_within_atomic_spheres_μB": {"Ni": 1.75}}, "ground_state": {"method": "r²SCAN+U", "program": "dft", "energy_above_hull_meV_per_atom": 7, "band_gap_eV": 2.31, "magnetic_order": "antiferromagnetic"}, "notes_on_the_results": {"notes": ["The remaining notes are on the crystal's structure and ground state.", "The crystal lies 7 meV per atom above another structure of this formula, one from our own calculations in space group Pnma."]}, "run_times": {"this_property": ["HSE06 single point with band energies (10 atoms, 81 k-points, bands at 6 k-points, spin-polarised): 35 s on 16 vCPUs (AMD EPYC)."]}}